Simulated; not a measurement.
{"series": "NO* → N* + O*, on the clean faces of conductors", "what_changes": "the face", "about": "These values are gathered from the members' own records, and the series may have further members that aren't given here. A pair of members is compared in the methods that have both. The methods disagree on it if two put it in opposite orders, each by more than any stated margin, and it's otherwise too close to tell if one is within that margin. Signs are counted likewise. A percentage is null where the mean size is within the margin. Agreement between methods doesn't show that they're right.", "quantities": [{"quantity": "the reaction's energy, in eV", "methods_and_checks": ["Plane-wave PAW DFT. rev-vdW-DF2 made the structures and vibrations, from starts that learned potentials proposed, and r²SCAN+rVV10, optB88-vdW and RPBE are single points on those structures. optB88-vdW is close kin to rev-vdW-DF2, so their agreement shows little, and RPBE has no dispersion, so it binds large fragments too weakly. A star marks what is adsorbed. Each fragment is alone in its cell on a clean face, where a film that grows is crowded and rough. Energies are electronic, with no zero-point energy unless they say so. Against 9 binding energies of H, O and small molecules on Ru, Rh and Ir, derived from measurements, the mean absolute error was 0.33 eV (29% of the mean size) in rev-vdW-DF2, 0.49 (43%) in r²SCAN+rVV10, 0.33 (29%) in optB88-vdW and 0.29 (25%) in RPBE. In rev-vdW-DF2, all of them were too strong. RPBE's error is mostly that of NH₃ and two alkanes, which it binds too weakly or not at all. In rev-vdW-DF2, 7 differences between them of over 0.2 eV (0.61 on average) were 25% off, and 100% had the right sign. So rev-vdW-DF2 missed our pass mark (0.2 eV and 25%, with differences under 50% off and 85% right in sign). Trends between faces are barely tested. No measured case had a halogen, a precursor or a large ligand, or was on Mo or a compound."], "members": [{"member": "Al₃Sc(111)", "rev-vdW-DF2": -3.55, "r²SCAN+rVV10": -3.76, "optB88-vdW": -3.72, "RPBE": -3.31}, {"member": "Al₃Ta(110)", "rev-vdW-DF2": -3.21, "r²SCAN+rVV10": -3.41, "optB88-vdW": -3.33, "RPBE": -3.01}, {"member": "Al₃Ti(110)", "rev-vdW-DF2": -3.49, "r²SCAN+rVV10": -3.72, "optB88-vdW": -3.63, "RPBE": -3.47}, {"member": "C49-TiSi₂(021)", "note": "NO* moves an atom of the slab by 0.99 Å, so it doesn't simply lie on the face as that was cut.", "rev-vdW-DF2": -3.32, "r²SCAN+rVV10": -3.49, "optB88-vdW": -3.37, "RPBE": -3.3}, {"member": "C54-TiSi₂(111)", "rev-vdW-DF2": -3.05, "r²SCAN+rVV10": -3.26, "optB88-vdW": -3.11, "RPBE": -3.04}, {"member": "C54-TiSi₂(131)", "rev-vdW-DF2": -3.15, "r²SCAN+rVV10": -3.39, "optB88-vdW": -3.24, "RPBE": -3.03}, {"member": "Co(0001)", "rev-vdW-DF2": -1.62, "r²SCAN+rVV10": -1.59, "optB88-vdW": -1.66, "RPBE": -1.24}, {"member": "CoAl(110)", "rev-vdW-DF2": -2.22, "r²SCAN+rVV10": -2.55, "optB88-vdW": -2.38, "RPBE": -1.73}, {"member": "CoSi(100)", "note": "N* has a moment, but r²SCAN+rVV10 would make the whole slab a magnet. So that method ran without spin, and its energy includes rev-vdW-DF2's change with spin, of -0.01 eV.", "rev-vdW-DF2": -1.33, "r²SCAN+rVV10": -1.61, "optB88-vdW": -1.51, "RPBE": -0.88}, {"member": "CoSi₂(110)", "rev-vdW-DF2": -2.87, "r²SCAN+rVV10": -3.23, "optB88-vdW": -3.03, "RPBE": -2.36}, {"member": "CoSi₂(111)", "note": "N* moves an atom of the slab by 0.81 Å, so it doesn't simply lie on the face as that was cut.", "rev-vdW-DF2": -1.36, "r²SCAN+rVV10": -1.63, "optB88-vdW": -1.45, "RPBE": -1.11}, {"member": "CsCl-type RuSi(110)", "rev-vdW-DF2": -1.68, "r²SCAN+rVV10": -2.02, "optB88-vdW": -1.77, "RPBE": -1.01}, {"member": "Cu(111)", "rev-vdW-DF2": -0.16, "r²SCAN+rVV10": -0.57, "optB88-vdW": -0.2, "RPBE": 0.19}, {"member": "D0₂₃-ZrAl₃(110)", "rev-vdW-DF2": -3.43, "r²SCAN+rVV10": -3.69, "optB88-vdW": -3.57, "RPBE": -3.39}, {"member": "HfN(100)", "rev-vdW-DF2": -1.18, "r²SCAN+rVV10": -1.56, "optB88-vdW": -1.41, "RPBE": -1.44}, {"member": "HfSi(210)", "rev-vdW-DF2": -3.13, "r²SCAN+rVV10": -3.32, "optB88-vdW": -3.19, "RPBE": -2.92}, {"member": "Ir(100)", "rev-vdW-DF2": -0.66, "r²SCAN+rVV10": -0.79, "optB88-vdW": -0.66, "RPBE": -0.39}, {"member": "Ir(111)", "rev-vdW-DF2": -1.04, "r²SCAN+rVV10": -1.25, "optB88-vdW": -1.04, "RPBE": -0.79}, {"member": "Ir(211)", "rev-vdW-DF2": -1.29, "r²SCAN+rVV10": -1.44, "optB88-vdW": -1.33, "RPBE": -1.03}, {"member": "IrAl(110)", "rev-vdW-DF2": -1.67, "r²SCAN+rVV10": -1.84, "optB88-vdW": -1.93, "RPBE": -1.02}, {"member": "IrSi(011)", "rev-vdW-DF2": -0.89, "r²SCAN+rVV10": -1.1, "optB88-vdW": -0.94, "RPBE": -0.76}, {"member": "MnP-type RhSi(011)", "rev-vdW-DF2": -1.12, "r²SCAN+rVV10": -1.2, "optB88-vdW": -1.19, "RPBE": -1.08}, {"member": "Mo(110)", "rev-vdW-DF2": -3.16, "r²SCAN+rVV10": -3.37, "optB88-vdW": -3.22, "RPBE": -3.12}, {"member": "Mo(111)", "rev-vdW-DF2": -2.73, "r²SCAN+rVV10": -2.89, "optB88-vdW": -2.76, "RPBE": -2.48}, {"member": "Mo(321)", "rev-vdW-DF2": -3.27, "r²SCAN+rVV10": -3.51, "optB88-vdW": -3.3, "RPBE": -3.1}, {"member": "Mo₃Si(110)", "rev-vdW-DF2": -2.05, "r²SCAN+rVV10": -2.21, "optB88-vdW": -2.15, "RPBE": -1.65}, {"member": "Mo₅Si₃(110)", "rev-vdW-DF2": -2.7, "r²SCAN+rVV10": -2.87, "optB88-vdW": -2.75, "RPBE": -2.61}, {"member": "NbSi₂(10-12)", "note": "NO* moves an atom of the slab by 1.26 Å, so it doesn't simply lie on the face as that was cut. N* moves an atom of the slab by 0.78 Å, so it doesn't simply lie on the face as that was cut. O* moves an atom of the slab by 0.78 Å, so it doesn't simply lie on the face as that was cut.", "rev-vdW-DF2": -3.2, "r²SCAN+rVV10": -3.38, "optB88-vdW": -3.36, "RPBE": -3.04}, {"member": "Ni(111)", "rev-vdW-DF2": -1.03, "r²SCAN+rVV10": -1.31, "optB88-vdW": -1.06, "RPBE": -0.76}, {"member": "NiAl(100)", "rev-vdW-DF2": -2.72, "r²SCAN+rVV10": -2.88, "optB88-vdW": -2.79, "RPBE": -2.63}, {"member": "NiAl(110)", "rev-vdW-DF2": -2.55, "r²SCAN+rVV10": -2.72, "optB88-vdW": -2.67, "RPBE": -2.45}, {"member": "NiSi(010)", "rev-vdW-DF2": -3.03, "r²SCAN+rVV10": -3.25, "optB88-vdW": -3.1, "RPBE": -2.95}, {"member": "NiSi(111)", "rev-vdW-DF2": -2.54, "r²SCAN+rVV10": -2.74, "optB88-vdW": -2.61, "RPBE": -2.57}, {"member": "NiSi₂(111)", "note": "NO* moves an atom of the slab by 0.84 Å, so it doesn't simply lie on the face as that was cut.", "rev-vdW-DF2": -1.26, "r²SCAN+rVV10": -1.3, "optB88-vdW": -1.36, "RPBE": -1.35}, {"member": "Ni₂Al₃(10-11)", "rev-vdW-DF2": -3.49, "r²SCAN+rVV10": -3.74, "optB88-vdW": -3.54, "RPBE": -3.43}, {"member": "Pt(111)", "rev-vdW-DF2": -0.07, "r²SCAN+rVV10": -0.35, "optB88-vdW": -0.05, "RPBE": 0.26}, {"member": "PtSi(011)", "note": "N* moves an atom of the slab by 1.58 Å, so it doesn't simply lie on the face as that was cut. O* moves an atom of the slab by 1.6 Å, so it doesn't simply lie on the face as that was cut.", "rev-vdW-DF2": -1.65, "r²SCAN+rVV10": -1.91, "optB88-vdW": -1.87, "RPBE": -1.65}, {"member": "Rh(100)", "rev-vdW-DF2": -0.97, "r²SCAN+rVV10": -1.17, "optB88-vdW": -0.95, "RPBE": -0.58}, {"member": "Rh(111)", "rev-vdW-DF2": -0.97, "r²SCAN+rVV10": -1.19, "optB88-vdW": -0.97, "RPBE": -0.71}, {"member": "Rh(211)", "rev-vdW-DF2": -1.04, "r²SCAN+rVV10": -1.21, "optB88-vdW": -1.04, "RPBE": -0.77}, {"member": "RhAl(110)", "rev-vdW-DF2": -2.16, "r²SCAN+rVV10": -2.47, "optB88-vdW": -2.43, "RPBE": -1.68}, {"member": "Ru(0001)", "rev-vdW-DF2": -2.35, "r²SCAN+rVV10": -2.66, "optB88-vdW": -2.36, "RPBE": -2.04}, {"member": "Ru(10-11)", "rev-vdW-DF2": -2.21, "r²SCAN+rVV10": -2.35, "optB88-vdW": -2.18, "RPBE": -2.16}, {"member": "Ru(10-15)", "rev-vdW-DF2": -2.07, "r²SCAN+rVV10": -2.2, "optB88-vdW": -2.12, "RPBE": -2.22}, {"member": "RuAl(100)", "rev-vdW-DF2": -1.79, "r²SCAN+rVV10": -1.76, "optB88-vdW": -1.89, "RPBE": -1.87}, {"member": "RuAl(110)", "rev-vdW-DF2": -2.2, "r²SCAN+rVV10": -2.52, "optB88-vdW": -2.27, "RPBE": -1.61}, {"member": "ScSi(010)", "rev-vdW-DF2": -2.43, "r²SCAN+rVV10": -2.49, "optB88-vdW": -2.49, "RPBE": -2.46}, {"member": "TaSi₂(10-12)", "note": "NO* moves an atom of the slab by 0.94 Å, so it doesn't simply lie on the face as that was cut. N* moves an atom of the slab by 0.77 Å, so it doesn't simply lie on the face as that was cut. O* moves an atom of the slab by 0.77 Å, so it doesn't simply lie on the face as that was cut.", "rev-vdW-DF2": -3.31, "r²SCAN+rVV10": -3.5, "optB88-vdW": -3.43, "RPBE": -3.14}, {"member": "TiN(100)", "rev-vdW-DF2": -1.08, "r²SCAN+rVV10": -1.26, "optB88-vdW": -1.12, "RPBE": -1.21}, {"member": "Ti₅Si₃(0001)", "note": "NO* has no spin in r²SCAN+rVV10, which would make the slab a stronger magnet. Its energy includes rev-vdW-DF2's change with spin less the clean slab's, of -0.01 eV. NO* had the program's warning on its electronic state: unconfirmed state. N* has no spin in r²SCAN+rVV10, which would make the slab a stronger magnet. Its energy includes rev-vdW-DF2's change with spin less the clean slab's, of -0.01 eV. N* had the program's warning on its electronic state: unconfirmed state. N* has an atom of N sunk below the slab's outer ones, and lies 1.59 eV in rev-vdW-DF2 under its lowest pose without that. Sites under a face weren't sought, so another face's or fragment's may have been missed. O* has no spin in r²SCAN+rVV10, which would make the slab a stronger magnet. Its energy includes rev-vdW-DF2's change with spin less the clean slab's, of -0.02 eV. O* had the program's warning on its electronic state: unconfirmed state. O* has an atom of O sunk below the slab's outer ones, and lies 0.24 eV in rev-vdW-DF2 under its lowest pose without that. Sites under a face weren't sought, so another face's or fragment's may have been missed.", "rev-vdW-DF2": -6.46, "r²SCAN+rVV10": -6.7, "optB88-vdW": -6.61, "RPBE": -5.67}, {"member": "W(110)", "rev-vdW-DF2": -3.39, "r²SCAN+rVV10": -3.69, "optB88-vdW": -3.41, "RPBE": -3.25}, {"member": "ZrSi₂(021)", "rev-vdW-DF2": -3.23, "r²SCAN+rVV10": -3.33, "optB88-vdW": -3.26, "RPBE": -3.15}, {"member": "hexagonal MoSi₂(10-11)", "rev-vdW-DF2": -2.39, "r²SCAN+rVV10": -2.42, "optB88-vdW": -2.45, "RPBE": -2.51}, {"member": "tetragonal MoSi₂(110)", "rev-vdW-DF2": -2.56, "r²SCAN+rVV10": -2.82, "optB88-vdW": -2.62, "RPBE": -2.47}, {"member": "tetragonal MoSi₂(112)", "note": "NO* moves distant atoms of the slab by up to 0.44 Å, so its energy may include a change of the face itself. N* moves distant atoms of the slab by up to 0.46 Å, so its energy may include a change of the face itself.", "rev-vdW-DF2": -2.68, "r²SCAN+rVV10": -2.84, "optB88-vdW": -2.75, "RPBE": -2.53}, {"member": "tetragonal WSi₂(112)", "note": "NO* moves distant atoms of the slab by up to 0.43 Å, so its energy may include a change of the face itself. O* moves distant atoms of the slab by up to 0.49 Å, so its energy may include a change of the face itself.", "rev-vdW-DF2": -2.63, "r²SCAN+rVV10": -2.85, "optB88-vdW": -2.69, "RPBE": -2.52}, {"member": "β-Mo₂N(001)", "rev-vdW-DF2": -1.8, "r²SCAN+rVV10": -1.83, "optB88-vdW": -1.84, "RPBE": -1.73}, {"member": "γ-TiAl(110)", "rev-vdW-DF2": -3.67, "r²SCAN+rVV10": -3.91, "optB88-vdW": -3.78, "RPBE": -3.45}, {"member": "δ-Ni₂Si(100)", "rev-vdW-DF2": -1.4, "r²SCAN+rVV10": -1.7, "optB88-vdW": -1.48, "RPBE": -0.91}, {"member": "ε-TaN(10-11)", "rev-vdW-DF2": -2.8, "r²SCAN+rVV10": -2.93, "optB88-vdW": -2.9, "RPBE": -2.83}, {"member": "η₂-CuAl(001)", "rev-vdW-DF2": -2.46, "r²SCAN+rVV10": -2.57, "optB88-vdW": -2.6, "RPBE": -2.47}, {"member": "θ-CuAl₂(001)", "rev-vdW-DF2": -3.63, "r²SCAN+rVV10": -3.86, "optB88-vdW": -3.76, "RPBE": -3.51}, {"member": "θ-CuAl₂(101)", "note": "N* moves an atom of the slab by 0.82 Å, so it doesn't simply lie on the face as that was cut.", "rev-vdW-DF2": -3.2, "r²SCAN+rVV10": -3.41, "optB88-vdW": -3.38, "RPBE": -2.84}], "agreement": {"margin": 0.05, "all methods but RPBE": {"on_each_member's_sign": {"agree": 62, "disagree": 0, "too_close_to_tell": 1}, "on_each_pair's_order": {"agree": 1818, "disagree": 24, "too_close_to_tell": 111}}, "all methods": {"on_each_member's_sign": {"agree": 61, "disagree": 2}, "on_each_pair's_order": {"agree": 1720, "disagree": 103, "too_close_to_tell": 130}}, "r²SCAN+rVV10 against rev-vdW-DF2": {"on_each_member's_sign": {"agree": 63, "disagree": 0}, "on_each_pair's_order": {"agree": 1841, "disagree": 15, "too_close_to_tell": 97}, "mean_difference": -0.202, "mean_absolute_difference_as_percent_of_the_mean_size": 8.8, "mean_absolute_difference_in_changes_between_members_as_percent_of_their_mean_size": 8.5}, "optB88-vdW against rev-vdW-DF2": {"on_each_member's_sign": {"agree": 62, "disagree": 0, "too_close_to_tell": 1}, "on_each_pair's_order": {"agree": 1861, "disagree": 5, "too_close_to_tell": 87}, "mean_difference": -0.0838, "mean_absolute_difference_as_percent_of_the_mean_size": 3.7, "mean_absolute_difference_in_changes_between_members_as_percent_of_their_mean_size": 6.2}, "RPBE against rev-vdW-DF2": {"on_each_member's_sign": {"agree": 61, "disagree": 2}, "on_each_pair's_order": {"agree": 1778, "disagree": 62, "too_close_to_tell": 113}, "mean_difference": 0.187, "mean_absolute_difference_as_percent_of_the_mean_size": 9.4, "mean_absolute_difference_in_changes_between_members_as_percent_of_their_mean_size": 20.1}}}, {"quantity": "the barrier, as the rise from the reactants to the highest of them, the top and the products, in eV", "methods_and_checks": ["Plane-wave PAW DFT. rev-vdW-DF2 made the structures and vibrations, from starts that learned potentials proposed, and r²SCAN+rVV10, optB88-vdW and RPBE are single points on those structures. optB88-vdW is close kin to rev-vdW-DF2, so their agreement shows little, and RPBE has no dispersion, so it binds large fragments too weakly. A star marks what is adsorbed. Each fragment is alone in its cell on a clean face, where a film that grows is crowded and rough. Energies are electronic, with no zero-point energy unless they say so. Against 15 barriers of small molecules on Ru, Rh, Ir and NiAl, derived from measurements (three are those of functionals that match molecular beams, one of them RPBE), the mean absolute error was 0.41 eV (46% of the mean size) in rev-vdW-DF2, 0.50 (55%) in r²SCAN+rVV10, 0.35 (39%) in optB88-vdW and 0.16 (18%) in RPBE. On average rev-vdW-DF2 put the 7 from the gas 0.56 eV (77%) too low, the 5 splittings on the surface 0.29 eV (31%) too low and the 3 recombinations 0.28 eV (22%) too high. In rev-vdW-DF2, 29 differences between them of over 0.2 eV (0.87 on average) were 58% off, and 86% had the right sign. So rev-vdW-DF2 missed our pass mark (0.2 eV and 25%, with differences under 50% off and 85% right in sign). RPBE met it. Trends between faces are barely tested. No measured case had a halogen, a precursor or a large ligand, or was on Mo or a silicide."]}]}